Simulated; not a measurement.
{"formula": "AgBi2SbS6", "space_group": "R3", "property": "surface energy and band edges", "of": {"face": "(1 0 -1 1)", "terminations": ["S, with Bi at 0.56 Å beneath it as cut", "Sb, with S at 0.82 Å beneath it as cut"]}, "method": {"name": "r²SCAN+rVV10 on a slab, with HSE06 for the band edges that are marked so", "program": "dft", "known_error": "We haven't tested such a face's values against measurement."}, "notes": ["The cut breaks 7.0 Bi–S (2.76 to 2.90 Å) and 7.0 Sb–S (2.50 to 2.56 Å) bonds per nm², for the two new faces together.", "The slab's two sides differ, so its energy and stress are their means, and any pair of numbers is in the order of the terminations.", "The slab is bare and stoichiometric. A learned potential (PET-OMat) chose its cut and starting positions, from which r²SCAN+rVV10 relaxed it, with its middle held. A reconstruction may have been missed.", "The remaining notes are on the crystal's structure and ground state.", "r²SCAN+rVV10 puts Cu's and Ag's filled d levels too high, so such a compound's gap is typically 0.6 to 1.1 eV too narrow, and can close."], "caution": "Some of these results are doubtful; see the notes after them.", "values": {"mean_surface_energy_J_per_m2": 0.43, "ionisation_energy_eV": null, "electron_affinity_eV": null, "mean_tensile_surface_stress_averaged_over_directions_N_per_m": 0.2, "outer_atoms_move_out_from_slab_middle_A": [{"S": -0.11}, {"Sb": -0.23}]}, "structure": {"cell": {"a": 6.931, "c": 17.429}, "sites": [["Ag", "3a", 0, 0, 0], ["Bi", "3a", 0, 0, 0.2288], ["Bi", "3a", 0, 0, 0.7499], ["Sb", "3a", 0, 0, 0.4355], ["S", "9b", 0.0057, 0.4038, 0.1815], ["S", "9b", 0.0588, 0.6799, 0.0072]], "relaxed_in": "r²SCAN+rVV10", "starting_structure": "a calculated one from the Alexandria database", "slab": {"atoms": 40, "thickness_A": 22.7, "surface_cell": {"a": 6.93, "b": 7.05, "gamma": 119.4}}}, "ground_state": {"method": "r²SCAN+rVV10", "program": "dft", "energy_above_hull_meV_per_atom": 69, "magnetic_order": "none"}, "notes_on_the_results": {"notes": ["Once relaxed, the slab seems to have an electric field inside, which tilts its levels from one face to the other. So its levels are unreliable, and aren't given as values.", "Relaxing forms new S–S bonds of 2.05 Å.", "It moves S atoms by up to 1.5 Å, so the values are of a face that has rearranged, and may no longer end as it was cut.", "The values leave out spin–orbit coupling, which takes the crystal's gap from 0.85 to 0.80 eV, and can move both band edges.", "Another cut of this face, which the learned potential puts about as low or lower, wasn't calculated to the end or failed a check."]}, "run_times": {"this_property": ["The learned potential PET-OMat, first guess at the structure, which DFT may not use (10 atoms): 11 s on 4 vCPUs (Intel Xeon).", "The learned potential PET-OMat, screening and relaxations of candidate slabs, 4 runs (at most 128 atoms): from 65 s (1 face) to 7.3 min (14 faces) on 16 vCPUs, summing to 11 min.", "r²SCAN+rVV10 single point, 27 runs: from 12 s (30 atoms, 9 k-points, cell with vacuum) to 6.6 min (50 atoms, 64 k-points, cell with vacuum) on 16 vCPUs, summing to 47 min.", "r²SCAN+rVV10 single point, 4 runs (10 atoms): from 21 s to 38 s (both of those: 150 k-points) on 4 vCPUs (AMD EPYC), summing to 2.2 min.", "r²SCAN+rVV10 relaxation in a fixed cell, 5 runs (cell with vacuum): from 57 s (30 atoms, 16 k-points, 8 steps) to 6.0 min (50 atoms, 16 k-points, 8 steps) on 16 vCPUs (Intel Xeon), summing to 13 min.", "r²SCAN+rVV10 single point with band energies, 2 runs (bands at 20 k-points, cell with vacuum): 74 s (40 atoms, 20 k-points) and 2.6 min (50 atoms, 64 k-points) on 16 vCPUs (Intel Xeon).", "r²SCAN+rVV10 single point with band energies, 2 runs (10 atoms, bands at 1 k-point): 13 s (4×4×4 k-mesh) and 14 s (98 k-points) on 4 vCPUs (AMD EPYC).", "HSE06 single point with band energies (10 atoms, 4×4×4 k-mesh, bands at 2 k-points): 36 s on 16 vCPUs (AMD EPYC).", "HSE06 single point, 3 runs: from 18 s (10 atoms, 4×4×4 k-mesh) to 99 s (30 atoms, 9 k-points, cell with vacuum) on 16 vCPUs, summing to 3.6 min.", "Together these used 21 vCPU-hours.", "These runs were for 8 cuts of its faces together."]}}